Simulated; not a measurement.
{"formula": "La2Ni7", "space_group": "R-3m", "property": "surface energy and work function", "of": {"face": "(0 0 0 1)", "terminations": ["Ni, with La at 0.75 Å beneath it as cut", "La, with 3 Ni at 1.40 Å beneath it as cut"]}, "method": {"name": "r²SCAN on a slab", "program": "dft", "known_error": "In our r²SCAN tests on four faces of Fe and Ni, work functions were 0.25 to 1.0 eV too low, and Fe's mean surface energy matched measurement; other magnets' are untested."}, "notes": ["The slab was started in the crystal's magnetic order, and no other was tried at the face.", "The surface stress is rough: in our test on one face of a metal, it went from 0.8 to 1.9 N/m with the mesh and the thickness.", "The moments are sizes, for each element's outermost atoms, however deep those lie. Each is within a sphere whose radius is about 0.4 of its atom's shortest bond, so a change in that bond at the face changes the value by that alone.", "The cut breaks 41.7 La–Ni (2.98 to 3.25 Å), 13.9 La–La (3.25 Å) and 13.9 Ni–Ni (2.59 Å) bonds per nm², for the two new faces together.", "The slab's two sides differ, so its energy and stress are their means, and any pair of numbers is in the order of the terminations.", "The slab is bare and stoichiometric. A learned potential (PET-OMat) chose its cut and starting positions, from which r²SCAN relaxed it, with its middle held. A reconstruction may have been missed, and no other thickness was tried.", "The remaining notes are on the crystal's structure and ground state.", "r²SCAN can give a metal moments that are too large, or that the real one lacks, and can choose the wrong order."], "caution": "The crystal's structure or ground state is in some doubt; see the notes after the results.", "structure": {"cell": {"a": 4.991, "c": 36.709}, "sites": [["La", "6c", 0, 0, 0.3539], ["La", "6c", 0, 0, 0.4494], ["Ni", "3a", 0, 0, 0], ["Ni", "6c", 0, 0, 0.1129], ["Ni", "6c", 0, 0, 0.2211], ["Ni", "9d", 0.5, 0, 0.5], ["Ni", "18h", 0.166, 0.834, 0.9413]], "relaxed_in": "r²SCAN", "starting_structure": "a calculated one from the Materials Project", "slab": {"atoms": 18, "thickness_A": 12.2, "surface_cell": {"a": 4.99, "b": 4.99, "gamma": 120.0}}}, "values": {"mean_surface_energy_J_per_m2": 1.13, "work_function_eV": [3.25, 2.23], "mean_tensile_surface_stress_averaged_over_directions_N_per_m": 3.3, "outer_atoms_move_out_from_slab_middle_A": [{"Ni": -0.34}, {"La": 0.05}], "moment_within_spheres_of_topmost_atoms_μB": [{"Ni": 0.24}, {"Ni": 0.28}], "their_moment_within_spheres_in_the_crystal_μB": [{"Ni": 0.06}, {"Ni": 0.17}]}, "ground_state": {"method": "r²SCAN", "program": "dft", "energy_above_hull_meV_per_atom": 0, "magnetic_order": "ferromagnetic", "kind_of_order_is_decided_in_this_method": false}, "notes_on_the_results": {"notes": ["Another cut of this face gives 1.12 J/m².", "The remaining notes are on the crystal's structure and ground state.", "The magnetic order is undecided, since the lowest states are too close to rank with confidence."]}, "run_times": {"this_property": ["The learned potential PET-OMat, first guess at the structure, which DFT may not use (18 atoms): 11 s on 4 vCPUs (AMD EPYC).", "The learned potential PET-OMat, screening and relaxations of candidate slabs, 3 runs (at most 96 atoms): from 45 s (1 face) to 5.1 min (12 faces) on 16 vCPUs, summing to 6.7 min.", "r²SCAN relaxation in a fixed cell (18 atoms, 64 k-points, spin-polarised, cell with vacuum, 4 steps): 2.9 min on 4 vCPUs (Intel Xeon Platinum 8375C).", "r²SCAN relaxation in a fixed cell (36 atoms, 40 k-points, spin-polarised, cell with vacuum, 5 steps): 8 s on one H100 GPU.", "r²SCAN relaxation in a fixed cell, 4 runs (54 atoms, 24 k-points, spin-polarised, cell with vacuum): from 3.5 min (5 steps) to 21 min (11 steps) on 16 vCPUs, summing to 37 min.", "r²SCAN single point, 2 runs (18 atoms, spin-polarised): 2.4 min (121 k-points, cell with vacuum) and 5.9 min (726 k-points) on 4 vCPUs (Intel Xeon 6975P-C).", "r²SCAN single point, 8 runs (spin-polarised): from 2.1 min (36 atoms, 77 k-points, cell with vacuum) to 35 min (54 atoms, 55 k-points, cell with vacuum) on 16 vCPUs, summing to 1.7 h.", "Together these used 39 vCPU-hours and 8 s of an H100.", "These runs were for 6 cuts of its faces together."]}}